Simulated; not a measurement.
{"formula": "NiV(PO4)2", "space_group": "P2_1/m", "property": "phonon spectrum", "method": {"name": "harmonic phonons by finite displacements in r²SCAN+U", "program": "The DFT code for the forces and phonopy 4.13 for the dynamical matrices, with our own scripts for the force constants, their interpolation and the sums", "known_error": "In our tests of r²SCAN on magnetic insulators, mostly with a U, the highest optical frequency at Γ, without any longitudinal shift, was typically 1% from the measured one and at worst 35% (17 crystals), and the entropy, which lacks the spins' part, up to 22% too low (4). Those tests had phonopy's usual interpolation, and not this one, which hasn't been tested against measurement. It's least sure for the softest sound waves, which it can make too stiff or too soft, and so for the displacements, above all in layers, chains or molecules."}, "notes": ["The force constants are from frozen waves at 8 distinct wavevectors, on a superlattice that is at least 9 Å across.", "The LO–TO splitting is from Born charges and ε∞ found by perturbation theory with PBEsol+U, on the crystal as relaxed in PBEsol+U, with a U of 6.2 eV on Ni and 2.4 eV on V, so the longitudinal modes and the highest frequency are less sure than the rest.", "The optical frequencies at Γ are without the shift of the longitudinal modes.", "On a superlattice under 10 Å across the displacements may be off by 5% or more, since it has few of the long waves on which they rest.", "The sums over the modes are given whether or not the crystal survives to each temperature, and leave out anharmonicity, thermal expansion and the spins' part.", "An instability between the calculated wavevectors could be missed, as could a weak one to a uniform strain.", "The Debye temperature is that of a Debye spectrum with the same mean frequency, and can lie far from the usual one, which rests on the sound waves.", "Wavevectors q are in the reciprocal axes of the conventional cell.", "The remaining notes are on the crystal's structure and ground state.", "In our tests on oxides, the gap in r²SCAN with a U missed measured ones by 0.5 eV on average, and was about as often too wide as too narrow.", "r²SCAN+U can choose the wrong magnetic order, or give one to a crystal that really has none."], "structure": {"cell": {"a": 4.769, "b": 5.768, "c": 9.713, "beta": 88.18}, "sites": [["Ni", "2e", 0.0543, 0.25, 0.232], ["V", "2e", 0.4678, 0.25, 0.7285], ["P", "2e", 0.5907, 0.25, 0.4069], ["P", "2e", 0.8776, 0.25, 0.9073], ["O", "2e", 0.1918, 0.25, 0.8649], ["O", "2e", 0.2793, 0.25, 0.3969], ["O", "2e", 0.6572, 0.25, 0.5653], ["O", "2e", 0.8391, 0.25, 0.0596], ["O", "4f", 0.2766, 0.5464, 0.1671], ["O", "4f", 0.2586, 0.539, 0.6613]], "relaxed_in": "r²SCAN+U (U = 2.4 eV on Ni and 1 eV on V)", "starting_structure": "a calculated one from the Materials Project"}, "values": {"has_imaginary_modes": false, "highest_frequency_cm-1": 1297, "optical_frequencies_at_gamma_cm-1": [78, 106, 160, 160, 161, 165, 173, 193, 194, 200, 209, 209, 213, 224, 225, 240, 250, 257, 284, 295, 300, 306, 307, 313, 314, 323, 339, 347, 348, 375, 376, 378, 388, 410, 412, 412, 451, 481, 495, 502, 502, 527, 540, 565, 566, 571, 576, 617, 620, 625, 642, 670, 687, 877, 905, 912, 913, 938, 940, 959, 961, 971, 978, 1000, 1024, 1176, 1180, 1210, 1258], "highest_longitudinal_frequency_at_gamma_cm-1": 1296, "frequencies_at_zone_boundary_cm-1": {"q = (0, 0, 1/2)": [54, 57, 63, 70, 116, 131, 161, 168, 169, 174, 187, 195, 205, 211, 215, 215, 219, 220, 234, 247, 260, 269, 275, 296, 300, 307, 317, 323, 342, 346, 348, 352, 370, 376, 377, 378, 411, 427, 451, 467, 486, 495, 496, 508, 540, 542, 565, 566, 572, 579, 613, 620, 626, 643, 687, 688, 878, 905, 913, 938, 941, 955, 961, 971, 977, 993, 1001, 1066, 1176, 1181, 1210, 1297], "q = (1/2, 0, 1/2)": [86, 102, 110, 123, 141, 156, 162, 173, 176, 193, 202, 203, 204, 214, 218, 218, 223, 225, 243, 244, 250, 253, 265, 273, 299, 300, 303, 316, 332, 334, 349, 355, 361, 368, 379, 380, 398, 399, 417, 459, 497, 502, 523, 534, 536, 543, 559, 560, 571, 588, 613, 621, 641, 653, 680, 703, 867, 876, 905, 909, 939, 950, 960, 961, 969, 973, 1067, 1091, 1195, 1197, 1215, 1237], "q = (0, 1/2, 0)": [96, 96, 104, 104, 130, 130, 152, 152, 166, 166, 184, 184, 218, 218, 224, 224, 229, 229, 257, 257, 261, 261, 288, 288, 298, 298, 324, 324, 328, 328, 353, 353, 380, 380, 390, 390, 408, 408, 433, 433, 493, 493, 512, 512, 532, 532, 569, 569, 577, 577, 625, 625, 639, 639, 669, 669, 890, 890, 925, 925, 938, 938, 960, 960, 982, 982, 1044, 1044, 1177, 1177, 1226, 1226], "q = (1/2, 0, 0)": [108, 117, 121, 131, 154, 155, 162, 164, 178, 181, 191, 196, 200, 213, 213, 216, 220, 221, 232, 234, 245, 257, 272, 272, 299, 300, 314, 324, 326, 338, 343, 349, 370, 375, 380, 391, 398, 406, 417, 459, 494, 498, 515, 534, 540, 540, 563, 566, 567, 584, 613, 621, 645, 650, 676, 703, 868, 881, 906, 909, 938, 954, 960, 961, 969, 971, 1077, 1078, 1190, 1210, 1220, 1227], "q = (0, 1/2, 1/2)": [108, 108, 119, 119, 127, 127, 144, 144, 176, 176, 198, 198, 203, 203, 214, 214, 226, 226, 249, 249, 260, 260, 281, 281, 286, 286, 334, 334, 340, 340, 359, 359, 375, 375, 394, 394, 411, 411, 433, 433, 492, 492, 512, 512, 539, 539, 561, 561, 572, 572, 623, 623, 640, 640, 671, 671, 887, 887, 931, 931, 939, 939, 968, 968, 975, 975, 1043, 1043, 1177, 1177, 1228, 1228], "q = (1/2, 1/2, 1/2)": [127, 127, 132, 132, 158, 158, 172, 172, 180, 180, 188, 188, 201, 201, 221, 221, 231, 231, 234, 234, 253, 253, 267, 267, 286, 286, 311, 311, 339, 339, 351, 351, 367, 367, 377, 377, 406, 406, 446, 446, 506, 506, 523, 523, 533, 533, 560, 560, 576, 576, 625, 625, 634, 634, 684, 684, 869, 869, 918, 918, 939, 939, 962, 962, 974, 974, 1085, 1085, 1195, 1195, 1222, 1222], "q = (1/2, 1/2, 0)": [129, 129, 151, 151, 158, 158, 169, 169, 185, 185, 186, 186, 197, 197, 204, 204, 229, 229, 247, 247, 253, 253, 258, 258, 274, 274, 319, 319, 338, 338, 348, 348, 369, 369, 385, 385, 412, 412, 447, 447, 506, 506, 523, 523, 531, 531, 560, 560, 574, 574, 626, 626, 634, 634, 683, 683, 872, 872, 918, 918, 940, 940, 959, 959, 975, 975, 1083, 1083, 1198, 1198, 1220, 1220]}, "dispersion_cm-1": {"(ζ, 0, 0)": {"ζ = 0": [0, 0, 0, 78, 106, 160, 160, 161, 165, 174, 194, 199, 200, 209, 209, 213, 225, 226, 240, 250, 257, 284, 295, 304, 306, 307, 313, 323, 328, 339, 347, 348, 375, 376, 378, 410, 410, 412, 425, 451, 481, 495, 502, 512, 540, 543, 565, 566, 571, 577, 617, 623, 642, 666, 672, 687, 877, 905, 913, 922, 940, 950, 961, 971, 978, 984, 1000, 1066, 1175, 1210, 1212, 1258], "ζ = 1/4*": [63, 63, 103, 121, 135, 150, 163, 167, 178, 186, 189, 197, 200, 209, 210, 214, 226, 229, 232, 240, 248, 256, 285, 286, 301, 306, 318, 324, 331, 333, 342, 347, 377, 387, 392, 392, 402, 411, 413, 455, 491, 496, 507, 522, 539, 540, 565, 566, 567, 582, 617, 620, 632, 660, 677, 703, 872, 903, 905, 911, 937, 953, 961, 966, 970, 972, 1042, 1076, 1184, 1208, 1216, 1243], "ζ = 1/2": [108, 117, 121, 131, 154, 155, 162, 164, 178, 181, 191, 196, 200, 213, 213, 216, 220, 221, 232, 234, 245, 257, 272, 272, 299, 300, 314, 324, 326, 338, 343, 349, 370, 375, 380, 391, 398, 406, 417, 459, 494, 498, 515, 534, 540, 540, 563, 566, 567, 584, 613, 621, 645, 650, 676, 703, 868, 881, 906, 909, 938, 954, 960, 961, 969, 971, 1077, 1078, 1190, 1210, 1220, 1227]}, "(0, ζ, 0)": {"ζ = 0": [0, 0, 0, 78, 106, 160, 161, 161, 165, 173, 193, 194, 206, 209, 209, 224, 225, 229, 240, 257, 274, 284, 295, 300, 306, 313, 314, 323, 336, 339, 348, 350, 375, 376, 383, 388, 410, 412, 412, 455, 481, 502, 502, 503, 527, 565, 566, 571, 576, 576, 617, 621, 625, 642, 670, 687, 877, 912, 913, 921, 938, 940, 959, 971, 978, 1000, 1024, 1039, 1175, 1180, 1210, 1258], "ζ = 1/4*": [53, 56, 75, 104, 130, 138, 150, 157, 161, 168, 197, 207, 209, 210, 210, 221, 226, 233, 238, 263, 265, 284, 286, 295, 301, 311, 316, 322, 326, 336, 351, 356, 378, 379, 388, 390, 407, 411, 419, 447, 486, 498, 502, 512, 523, 556, 569, 569, 576, 577, 621, 625, 628, 642, 668, 681, 879, 906, 917, 926, 938, 939, 958, 971, 972, 994, 1034, 1044, 1176, 1179, 1213, 1246], "ζ = 1/2": [96, 96, 104, 104, 130, 130, 152, 152, 166, 166, 184, 184, 218, 218, 224, 224, 229, 229, 257, 257, 261, 261, 288, 288, 298, 298, 324, 324, 328, 328, 353, 353, 380, 380, 390, 390, 408, 408, 433, 433, 493, 493, 512, 512, 532, 532, 569, 569, 577, 577, 625, 625, 639, 639, 669, 669, 890, 890, 925, 925, 938, 938, 960, 960, 982, 982, 1044, 1044, 1177, 1177, 1226, 1226]}, "(0, 0, ζ)": {"ζ = 0": [0, 0, 0, 78, 106, 160, 160, 161, 165, 174, 194, 195, 200, 209, 209, 213, 224, 225, 240, 250, 257, 284, 295, 306, 306, 307, 313, 314, 323, 339, 347, 348, 375, 376, 378, 388, 410, 412, 451, 467, 481, 495, 502, 506, 540, 541, 565, 566, 571, 578, 617, 621, 626, 642, 687, 687, 877, 905, 913, 938, 940, 955, 961, 971, 978, 992, 1000, 1061, 1175, 1181, 1210, 1296], "ζ = 1/4*": [31, 34, 56, 81, 94, 158, 161, 164, 169, 173, 188, 190, 203, 209, 211, 214, 222, 225, 237, 249, 259, 279, 283, 295, 304, 307, 318, 323, 332, 343, 346, 348, 371, 376, 378, 385, 410, 420, 451, 466, 483, 495, 499, 507, 540, 541, 565, 566, 571, 579, 615, 621, 626, 642, 687, 688, 878, 905, 913, 938, 941, 955, 961, 971, 977, 992, 1000, 1063, 1176, 1181, 1210, 1297], "ζ = 1/2": [54, 57, 63, 70, 116, 131, 161, 168, 169, 174, 187, 195, 205, 211, 215, 215, 219, 220, 234, 247, 260, 269, 275, 296, 300, 307, 317, 323, 342, 346, 348, 352, 370, 376, 377, 378, 411, 427, 451, 467, 486, 495, 496, 508, 540, 542, 565, 566, 572, 579, 613, 620, 626, 643, 687, 688, 878, 905, 913, 938, 941, 955, 961, 971, 977, 993, 1001, 1066, 1176, 1181, 1210, 1297]}}, "density_of_states": {"bin_width_cm-1": 100, "percent_of_modes": [2, 15, 19, 15, 7, 12, 8, 0, 2, 11, 3, 2, 3]}, "mean_frequency_cm-1": 500, "mean_frequency_by_element_cm-1": {"Ni": 211, "V": 323, "P": 627, "O": 527}, "debye_temperature_of_the_mean_frequency_K": 960, "widest_gap_cm-1": 161, "branch_groups": [{"branches": 40, "range_cm-1": [0, 467], "kinetic_energy_percent": {"O": 61, "Ni": 15, "V": 13, "P": 11}}, {"branches": 10, "range_cm-1": [481, 588], "kinetic_energy_percent": {"O": 81, "P": 15}}, {"branches": 6, "range_cm-1": [613, 706], "kinetic_energy_percent": {"O": 68, "P": 24}}, {"branches": 12, "range_cm-1": [867, 1095], "kinetic_energy_percent": {"O": 74, "P": 25}}, {"branches": 4, "range_cm-1": [1175, 1297], "kinetic_energy_percent": {"O": 61, "P": 38}}], "zero_point_energy_meV_per_atom": 93.0, "vibrational_free_energy_meV_per_atom": {"50 K": 93, "100 K": 92, "200 K": 86, "298 K": 74, "600 K": 7, "1000 K": -134}, "vibrational_entropy_J_per_K_mol_atoms": {"50 K": 0.5, "100 K": 2.8, "200 K": 8.9, "298 K": 14.5, "600 K": 27.8, "1000 K": 39.4}, "isochoric_heat_capacity_J_per_K_mol_atoms": {"50 K": 1.5, "100 K": 5.6, "200 K": 12.1, "298 K": 16.1, "600 K": 21.5, "1000 K": 23.5}, "isochoric_specific_heat_at_298_K_J_per_g_K": 0.643, "mean_on_site_force_constant_N_per_m": {"Ni": 191, "V": 403, "P": 966, "O": 352}, "rms_displacement_along_one_axis_at_298_K_Å": {"Ni": 0.073, "V": 0.064, "P": 0.064, "O": 0.081}, "rms_displacement_along_one_axis_at_0_K_Å": {"Ni": 0.041, "V": 0.037, "P": 0.039, "O": 0.055}, "rms_displacement_by_axis_at_298_K_Å": {"Ni": {"a": 0.072, "b": 0.075, "c": 0.07}, "V": {"a": 0.062, "b": 0.067, "c": 0.062}, "P": {"a": 0.066, "b": 0.066, "c": 0.061}, "O": {"a": 0.079, "b": 0.084, "c": 0.079}}}, "ground_state": {"method": "r²SCAN+U", "program": "dft", "energy_above_hull_meV_per_atom": 45, "magnetic_order": "antiferromagnetic"}, "notes_on_the_results": {"notes": ["For the interpolation, each force constant, apart from the dipoles' part, which is summed by Ewald's method, is shared among its pair's periodic images, with weights that fall as the seventh power of their distance, and the shares are then adjusted to meet Born and Huang's conditions of rotational invariance and zero stress. That leaves the modes at the superlattice's own wavevectors as they were calculated.", "The zone's boundary is listed only where a wave doubles the cell. The softest mode there has 42% of its kinetic energy on O, 21% on P, 20% on Ni and 17% on V, and moves the atoms mostly along a.", "The forces are those of its calculated antiferromagnetic order at 0 K.", "The dispersion's lines are in the reciprocal axes of the conventional cell, and run from Γ up to the wave that doubles the primitive cell. A point with * is interpolated, which is least sure for the lowest branches, and can make a real mode imaginary, or an imaginary one real. At ζ = 0 the longitudinal modes have their shift for that direction. On a superlattice under 10 Å across, a low mode with * can be off by half or more, as one was in our test of HfVGe."]}, "run_times": {"this_property": ["r²SCAN+U single point, 183 runs (spin-polarised): from 25 s (48 atoms, 48 k-points) to 4.8 min (96 atoms, 24 k-points) on 16 vCPUs, summing to 4.7 h.", "PBEsol+U single point, 3 runs (48 atoms, spin-polarised): from 9 s (16 k-points) to 20 s (72 k-points) on 16 vCPUs (AMD EPYC), summing to 39 s.", "PBEsol+U search for the lowest filling of the orbitals (48 atoms, 8 k-points, spin-polarised, light settings): 3.2 min on 4 vCPUs (AMD EPYC).", "PBEsol+U relaxation (48 atoms, 16 k-points, spin-polarised, 7 steps): 28 s on 16 vCPUs (Intel Xeon).", "PBEsol+U single point with band energies, 3 runs (48 atoms, 72 k-points, spin-polarised): from 23 s (bands at 15 k-points) to 51 s (bands at 68 k-points) on 16 vCPUs (AMD EPYC), summing to 1.7 min.", "PBEsol+U DFPT permittivity and Born charges with their ground state (48 atoms, 48 k-points, further k-points of its own for the field's response, spin-polarised): 3.0 min on 16 vCPUs (AMD EPYC).", "phonopy, phonon spectrum and thermal properties from given force constants (24 atoms): 9 s on 4 vCPUs (AMD EPYC).", "phonopy, phonon spectrum and thermal properties from given force constants (24 atoms): 67 s on 1 vCPU (Intel Xeon).", "phonopy, phonon density of states from given force constants (24 atoms): 19 s on 1 vCPU (Intel Xeon).", "phonopy, phonon dispersion from given force constants (24 atoms): 1 s on 1 vCPU (Intel Xeon).", "Together these used 76 vCPU-hours."]}}